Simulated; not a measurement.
{"formula": "GdMnO3", "space_group": "Pnma", "property": "relaxed structure and ground state", "method": {"name": "r²SCAN", "program": "VASP 6.6.1", "in_general": "The crystal is relaxed with density functional theory in VASP, a plane-wave PAW code, using r²SCAN, a meta-GGA functional, with spin. DFT starts from a learned potential's guess (PET-MAD or PET-OMat) where that lies near the starting structure, and from the starting structure too where the guess goes far. A few collinear magnetic orders are tried wherever a moment survives, and the relaxation keeps the starting symmetry unless such an order lowers it. All this is at 0 K, for perfectly ordered crystals, without zero-point energy, spin–orbit coupling, a Hubbard U or long-range dispersion forces. VASP gives the energies, forces and stresses, and our own optimiser moves the atoms and the cell, with the stress corrected for the finite cutoff."}, "structure": {"cell": {"a": 5.832, "b": 7.454, "c": 5.331}, "sites": [["Gd", "4c", 0.0786, 0.25, 0.4832], ["Mn", "4a", 0, 0, 0], ["O", "4c", 0.468, 0.25, 0.6043], ["O", "8d", 0.1775, 0.5506, 0.7064]], "relaxed_in": "r²SCAN", "starting_structure": "a measured one from the Crystallography Open Database", "before_relaxation": {"space_group": "Pnma", "cell": {"a": 5.866, "b": 7.431, "c": 5.318}, "sites": [["Gd", "4c", 0.0807, 0.25, 0.4834], ["Mn", "4a", 0, 0, 0], ["O", "4c", 0.471, 0.25, 0.603], ["O", "8d", 0.1754, 0.5508, 0.7057]]}}, "values": {"volume_Å3_per_atom": 11.59, "density_g_per_cm3": 7.46, "formation_energy_eV_per_atom": -2.987, "cohesive_energy_eV_per_atom": 6.12, "band_gap_eV": 0.15, "least_direct_gap_eV": 0.15, "magnetic_order": "ferrimagnetic", "net_spin_moment_μB_per_formula_unit": 3.0, "largest_atomic_spin_moment_μB": 6.85}, "measured": ["Measured at an unlisted temperature: a = 5.866 Å, b = 7.431 Å and c = 5.318 Å (Mori et al., Materials Letters 54, 238, 2002; COD 1531806). The relaxed volume is the same. In the measured cell, the relaxed fractional coordinates put every atom within 0.02 Å of its measured place."], "notes_on_the_results": {"notes": ["Relaxed GdMnO₃: space group Pnma, 20 atoms in the primitive cell, 11.59 Å³ per atom, 7.46 g/cm³", "Neighbours: Gd has 8 O at 2.29 to 2.60 Å [1 more O at 3.20 Å]. Mn has 6 O (2 at 1.91, 2 at 1.95 and 2 at 2.21 Å) [MnO₆ octahedron, uneven bonds, angles 87 to 93°]. O1 has 2 Mn at 1.95 Å (145° apart) and 2 Gd at 2.29 and 2.36 Å. O2 has 2 Mn at 1.91 and 2.21 Å and 3 Gd (1 at 2.34, 1 at 2.53 and 1 at 2.60 Å). The shortest Gd–Mn distance is 3.09 Å, Mn–Mn 3.73 Å and Gd–Gd 3.83 Å.", "Formation energy: −2.987 eV per atom, from ferromagnetic hcp Gd (space group P6_3/mmc), antiferromagnetic δ-Mn (space group Im-3m, lower in r²SCAN than its usual form) and O₂ molecules.", "Magnetism: ferrimagnetic, with a net moment of 3.00 μB per formula unit (μ₀M = 0.603 T). Spins are opposed in all of the Gd–Mn pairs at 3.09 Å and in all at 3.21 Å. The pairs of Mn spins that O bridges at over 140° are Mn–O–Mn at 3.73 Å (145°) and 3.95 Å (146°). The moments within atomic spheres, whose radii are about 0.4 of each atom's shortest bond and so grow with it, are Gd 6.85, Mn −3.28, O1 −0.04, O2 −0.07 μB.", "This is the lowest state found from 37 collinear starts. On the structure relaxed from parallel spins, rougher runs with fewer k-points give the states these energies in meV per Gd or Mn atom, by the share of pairs that are opposed: this order (none of Mn–Mn at 3.73 Å, none at 3.95 Å, none of Gd–Gd at 3.84 Å, none at 4.07 Å and all of Gd–Mn at 3.09 Å), −14.0; none of Mn–Mn at 3.73 Å, none at 3.95 Å, half of Gd–Gd at 3.84 Å, half at 4.07 Å and 3/4 of Gd–Mn at 3.09 Å, −10.9; all of Mn–Mn at 3.73 Å, none at 3.95 Å, all of Gd–Gd at 3.84 Å, all at 4.07 Å and half of Gd–Mn at 3.09 Å, −10.1; parallel, 0; all of Mn–Mn at 3.73 Å, all at 3.95 Å, all of Gd–Gd at 3.84 Å, all at 4.07 Å and half of Gd–Mn at 3.09 Å, +12.3. With the full k-points, and relaxed only where that promised a gain, this state lies 14.0 meV per Gd or Mn atom below parallel spins. Relaxing this order promised next to no gain, so its structure is the one to which the parallel start relaxed. The list leaves out further states, from −9.8 up.", "Band gap (r²SCAN): 0.15 eV, direct, at a point near k = (0, 0, 0.2). Both edges belong to the minority spin. Here k is in the reciprocal axes of the conventional cell."]}, "run_times": {"this_calculation": ["VASP, r²SCAN single point, 23 runs (20 atoms, spin-polarised, light settings): from 11 min (24 k-points) to 48 min (36 k-points) on 4 vCPUs, summing to 9.3 h.", "VASP, r²SCAN single point, 22 runs (spin-polarised): from 6.7 min (20 atoms, 36 k-points, light settings) to 79 min (40 atoms, 48 k-points) on 16 vCPUs, summing to 5.8 h.", "The learned potential PET-OMat, finite-difference Hessian to precondition DFT's relaxation, 3 runs: from 9 s (20 atoms) to 13 s (40 atoms) on 4 vCPUs, summing to 32 s.", "VASP, r²SCAN relaxation, 2 runs (20 atoms, spin-polarised): 12 min (48 k-points, 2 steps) and 32 min (54 k-points, 3 steps) on 16 vCPUs (AMD EPYC).", "VASP, r²SCAN relaxation (40 atoms, 24 k-points, spin-polarised, 4 steps): 42 min on 32 vCPUs (AMD EPYC).", "VASP, r²SCAN single point with band energies (20 atoms, 96 k-points, bands at 130 k-points, spin-polarised): 49 min on 16 vCPUs (AMD EPYC).", "Together these used 177 vCPU-hours."]}}